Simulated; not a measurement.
{"material": "amorphous Hf₀.₆Ta₀.₄O₂.₂ on GaN", "family": "amorphous insulators on GaN and silicon carbide", "design": {"channel": "GaN", "host": "Hf", "guest": "Ta", "share": 0.4, "nitrogen": 0}, "what": "one periodic stack of amorphous Hf₀.₆Ta₀.₄O₂.₂ and GaN(0001), with two interfaces", "formula": "Ga120Hf18Ta12H18N120O75", "method": "Quenched from the melt with the learned potential PET-MAD, and partly relaxed in r²SCAN with the channel's inner planes held. The barriers use this stack's line-up, HSE06 edges for the channel, and dielectric-dependent PBE0 edges for the vibrating glass. The channel is two mirrored halves, whose backs are capped with hydrogen and face each other across a gap.", "check_against_measurements": {"summary": "Barriers for holes were compared with 18 photoemission values from three groups, mostly of simple oxides on GaN. A change of insulator within one group's values was 0.63 eV off, against 1.03 eV for predicting no change, but among the metal oxides alone it was hardly better than predicting no change. Barriers for electrons failed the same check (1.6 eV off, no better than no change), and oxynitrides, the interface's own dipole and the other properties are unchecked.", "properties": {"barrier for holes": {"bar": "missed, with an error in a change of 0.63 eV, where 0.5 was allowed and predicting no change gives 1.03", "least_change_taken_as_resolved": "0.65 eV"}}, "failed": {"barrier for electrons": "an error in a change of 1.63 eV, against a bar of 0.50 and 1.60 for predicting no change"}}, "known_limit": "Against 12 measured cases on GaN and SiC, ten of this method's conduction edges were within about 0.8 eV, as often high as low. MgO's was about 3 eV too low, and that of an oxide of Al and Ti 1.5 eV too high. So a change in the barrier for electrons between insulators was no better than predicting none.", "caveats": ["By our own rule, a cell is partly crystallised if its cations' strongest Bragg peak is over half a perfect crystal's. Glassy ones have 0.15 to 0.4 of it, and some lie between.", "The hybrid's gaps of these glasses can miss those of real films by about 2 eV either way. Silica's is 9.9 eV against a measured 8.9 (Afanas'ev and Stesmans, 2000), and MgO's barriers on GaN are 2.3 eV for holes and 0.1 for electrons, against a measured 1.2 and 2.8 (Supardan and colleagues, 2019)."], "against_photoemission": "This very pair wasn't compared. In the check's HfO₂ on GaN, the barrier for holes is 0.31 eV above the median of 2 series of measurements (whose values span 1.3 eV). This design may miss by another amount.", "quench_ps": 13.8, "partly_crystallised": false, "strongest_bragg_peak_of_the_cations": 0.326, "barriers_ev": {"electrons": 1.506, "holes": 1.249}, "r2scan_gap_at_one_k_point_ev": 2.431, "largest_force_left_ev_angstrom": 0.046, "structure_from_learned_potential": {"lattice_angstrom": [[9.567, 5.524, 0.0], [-9.567, 5.524, 0.0], [0.0, 0.0, 44.387]], "sites_fractional": [["Ga", 0.0046, 0.508, 0.6333], ["Ga", 0.1695, 0.8395, 0.629], ["Ga", 0.0067, 0.0063, 0.6296], ["Ga", 0.1711, 0.3377, 0.6329], ["Ga", 0.3381, 0.671, 0.6324], ["Ga", 0.3418, 0.1711, 0.6304], ["Ga", 0.5056, 0.5069, 0.6324], ["Ga", 0.6728, 0.8388, 0.6336], ["Ga", 0.5044, 0.0046, 0.6314], ["Ga", 0.6714, 0.3367, 0.6323], ["Ga", 0.8383, 0.6734, 0.6331], ["Ga", 0.838, 0.1714, 0.6295], ["N", 0.1711, 0.6702, 0.6175], ["N", 0.3394, 0.006, 0.6161], ["N", 0.1746, 0.1738, 0.6175], ["N", 0.3353, 0.5036, 0.618], ["N", 0.5054, 0.8369, 0.6184], ["N", 0.5053, 0.3398, 0.6178], ["N", 0.6713, 0.6723, 0.6179], ["N", 0.8383, 0.0043, 0.6169], ["N", 0.6703, 0.1694, 0.6168], ["N", 0.8375, 0.5054, 0.6187], ["N", 0.0028, 0.8383, 0.6163], ["N", 0.007, 0.3419, 0.6183], ["Ga", 0.1673, 0.6663, 0.5736], ["Ga", 0.3344, 0.0009, 0.5728], ["Ga", 0.1679, 0.168, 0.5734], ["Ga", 0.3336, 0.5004, 0.574], ["Ga", 0.501, 0.8335, 0.5741], ["Ga", 0.501, 0.3347, 0.5737], ["Ga", 0.6675, 0.6677, 0.5741], ["Ga", 0.8332, 0.9997, 0.5733], ["Ga", 0.6667, 0.1669, 0.5733], ["Ga", 0.834, 0.501, 0.5743], ["Ga", 0.9996, 0.8333, 0.573], ["Ga", 0.0018, 0.3353, 0.5739], ["N", 0.0, 0.5, 0.5592], ["N", 0.1667, 0.8333, 0.5592], ["N", 0.0, 0.0, 0.5592], ["N", 0.1667, 0.3333, 0.5592], ["N", 0.3333, 0.6667, 0.5592], ["N", 0.3333, 0.1667, 0.5592], ["N", 0.5, 0.5, 0.5592], ["N", 0.6667, 0.8333, 0.5592], ["N", 0.5, 0.0, 0.5592], ["N", 0.6667, 0.3333, 0.5592], ["N", 0.8333, 0.6667, 0.5592], ["N", 0.8333, 0.1667, 0.5592], ["Ga", 0.0, 0.5, 0.5151], ["Ga", 0.1667, 0.8333, 0.5151], ["Ga", 0.0, 0.0, 0.5151], ["Ga", 0.1667, 0.3333, 0.5151], ["Ga", 0.3333, 0.6667, 0.5151], ["Ga", 0.3333, 0.1667, 0.5151], ["Ga", 0.5, 0.5, 0.5151], ["Ga", 0.6667, 0.8333, 0.5151], ["Ga", 0.5, 0.0, 0.5151], ["Ga", 0.6667, 0.3333, 0.5151], ["Ga", 0.8333, 0.6667, 0.5151], ["Ga", 0.8333, 0.1667, 0.5151], ["N", 0.1667, 0.6667, 0.5007], ["N", 0.3333, 1.0, 0.5007], ["N", 0.1667, 0.1667, 0.5007], ["N", 0.3333, 0.5, 0.5007], ["N", 0.5, 0.8333, 0.5007], ["N", 0.5, 0.3333, 0.5007], ["N", 0.6667, 0.6667, 0.5007], ["N", 0.8333, 1.0, 0.5007], ["N", 0.6667, 0.1667, 0.5007], ["N", 0.8333, 0.5, 0.5007], ["N", 0.0, 0.8333, 0.5007], ["N", 1.0, 0.3333, 0.5007], ["Ga", 0.1667, 0.6667, 0.4566], ["Ga", 0.3333, 1.0, 0.4566], ["Ga", 0.1667, 0.1667, 0.4566], ["Ga", 0.3333, 0.5, 0.4566], ["Ga", 0.5, 0.8333, 0.4566], ["Ga", 0.5, 0.3333, 0.4566], ["Ga", 0.6667, 0.6667, 0.4566], ["Ga", 0.8333, 1.0, 0.4566], ["Ga", 0.6667, 0.1667, 0.4566], ["Ga", 0.8333, 0.5, 0.4566], ["Ga", 0.0, 0.8333, 0.4566], ["Ga", 1.0, 0.3333, 0.4566], ["N", 0.0, 0.5, 0.4422], ["N", 0.1667, 0.8333, 0.4422], ["N", 0.0, 0.0, 0.4422], ["N", 0.1667, 0.3333, 0.4422], ["N", 0.3333, 0.6667, 0.4422], ["N", 0.3333, 0.1667, 0.4422], ["N", 0.5, 0.5, 0.4422], ["N", 0.6667, 0.8333, 0.4422], ["N", 0.5, 0.0, 0.4422], ["N", 0.6667, 0.3333, 0.4422], ["N", 0.8333, 0.6667, 0.4422], ["N", 0.8333, 0.1667, 0.4422], ["Ga", 0.0, 0.5, 0.3981], ["Ga", 0.1667, 0.8333, 0.3981], ["Ga", 0.0, 0.0, 0.3981], ["Ga", 0.1667, 0.3333, 0.3981], ["Ga", 0.3333, 0.6667, 0.3981], ["Ga", 0.3333, 0.1667, 0.3981], ["Ga", 0.5, 0.5, 0.3981], ["Ga", 0.6667, 0.8333, 0.3981], ["Ga", 0.5, 0.0, 0.3981], ["Ga", 0.6667, 0.3333, 0.3981], ["Ga", 0.8333, 0.6667, 0.3981], ["Ga", 0.8333, 0.1667, 0.3981], ["N", 0.1667, 0.6667, 0.3836], ["N", 0.3333, 1.0, 0.3836], ["N", 0.1667, 0.1667, 0.3836], ["N", 0.3333, 0.5, 0.3836], ["N", 0.5, 0.8333, 0.3836], ["N", 0.5, 0.3333, 0.3836], ["N", 0.6667, 0.6667, 0.3836], ["N", 0.8333, 1.0, 0.3836], ["N", 0.6667, 0.1667, 0.3836], ["N", 0.8333, 0.5, 0.3836], ["N", 0.0, 0.8333, 0.3836], ["N", 1.0, 0.3333, 0.3836], ["H", 0.3333, 1.0, 0.3607], ["H", 0.1667, 0.1667, 0.3607], ["H", 0.3333, 0.5, 0.3607], ["H", 0.5, 0.8333, 0.3607], ["H", 0.6667, 0.6667, 0.3607], ["H", 0.6667, 0.1667, 0.3607], ["H", 0.8333, 0.5, 0.3607], ["H", 0.0, 0.8333, 0.3607], ["H", 1.0, 0.3333, 0.3607], ["Ga", 0.9938, 0.501, 0.9982], ["Ga", 0.1558, 0.8279, 0.9996], ["Ga", 0.9894, 0.9963, 0.001], ["Ga", 0.1609, 0.3316, 0.999], ["Ga", 0.3275, 0.6664, 0.9992], ["Ga", 0.3263, 0.1625, 1.0], ["Ga", 0.4919, 0.4964, 0.0024], ["Ga", 0.6628, 0.8313, 0.002], ["Ga", 0.4923, 0.9957, 0.0004], ["Ga", 0.6606, 0.3336, 0.0021], ["Ga", 0.8224, 0.6608, 0.0003], ["Ga", 0.8287, 0.1657, 0.9996], ["N", 0.161, 0.6651, 0.0145], ["N", 0.3252, 0.995, 0.0139], ["N", 0.1597, 0.1639, 0.0143], ["N", 0.3251, 0.4989, 0.0138], ["N", 0.4956, 0.832, 0.0145], ["N", 0.4909, 0.3273, 0.0154], ["N", 0.6594, 0.6628, 0.0158], ["N", 0.8283, 0.0013, 0.0154], ["N", 0.6592, 0.1637, 0.0142], ["N", 0.8275, 0.4981, 0.0152], ["N", 0.9906, 0.8296, 0.0138], ["N", 0.9957, 0.3342, 0.013], ["Ga", 0.1659, 0.6663, 0.058], ["Ga", 0.3322, 0.9993, 0.0582], ["Ga", 0.166, 0.1667, 0.0582], ["Ga", 0.3317, 0.5, 0.0582], ["Ga", 0.4992, 0.833, 0.0585], ["Ga", 0.4988, 0.3321, 0.059], ["Ga", 0.6664, 0.6662, 0.0591], ["Ga", 0.8331, 0.0008, 0.0589], ["Ga", 0.6659, 0.1661, 0.0583], ["Ga", 0.8335, 0.5001, 0.0586], ["Ga", 0.999, 0.8328, 0.0582], ["Ga", 0.9997, 0.334, 0.0576], ["N", 0.0, 0.5, 0.0729], ["N", 0.1667, 0.8333, 0.0729], ["N", 0.0, 0.0, 0.0729], ["N", 0.1667, 0.3333, 0.0729], ["N", 0.3333, 0.6667, 0.0729], ["N", 0.3333, 0.1667, 0.0729], ["N", 0.5, 0.5, 0.0729], ["N", 0.6667, 0.8333, 0.0729], ["N", 0.5, 0.0, 0.0729], ["N", 0.6667, 0.3333, 0.0729], ["N", 0.8333, 0.6667, 0.0729], ["N", 0.8333, 0.1667, 0.0729], ["Ga", 0.0, 0.5, 0.117], ["Ga", 0.1667, 0.8333, 0.117], ["Ga", 0.0, 0.0, 0.117], ["Ga", 0.1667, 0.3333, 0.117], ["Ga", 0.3333, 0.6667, 0.117], ["Ga", 0.3333, 0.1667, 0.117], ["Ga", 0.5, 0.5, 0.117], ["Ga", 0.6667, 0.8333, 0.117], ["Ga", 0.5, 0.0, 0.117], ["Ga", 0.6667, 0.3333, 0.117], ["Ga", 0.8333, 0.6667, 0.117], ["Ga", 0.8333, 0.1667, 0.117], ["N", 0.1667, 0.6667, 0.1314], ["N", 0.3333, 1.0, 0.1314], ["N", 0.1667, 0.1667, 0.1314], ["N", 0.3333, 0.5, 0.1314], ["N", 0.5, 0.8333, 0.1314], ["N", 0.5, 0.3333, 0.1314], ["N", 0.6667, 0.6667, 0.1314], ["N", 0.8333, 1.0, 0.1314], ["N", 0.6667, 0.1667, 0.1314], ["N", 0.8333, 0.5, 0.1314], ["N", 0.0, 0.8333, 0.1314], ["N", 1.0, 0.3333, 0.1314], ["Ga", 0.1667, 0.6667, 0.1755], ["Ga", 0.3333, 1.0, 0.1755], ["Ga", 0.1667, 0.1667, 0.1755], ["Ga", 0.3333, 0.5, 0.1755], ["Ga", 0.5, 0.8333, 0.1755], ["Ga", 0.5, 0.3333, 0.1755], ["Ga", 0.6667, 0.6667, 0.1755], ["Ga", 0.8333, 1.0, 0.1755], ["Ga", 0.6667, 0.1667, 0.1755], ["Ga", 0.8333, 0.5, 0.1755], ["Ga", 0.0, 0.8333, 0.1755], ["Ga", 1.0, 0.3333, 0.1755], ["N", 0.0, 0.5, 0.19], ["N", 0.1667, 0.8333, 0.19], ["N", 0.0, 0.0, 0.19], ["N", 0.1667, 0.3333, 0.19], ["N", 0.3333, 0.6667, 0.19], ["N", 0.3333, 0.1667, 0.19], ["N", 0.5, 0.5, 0.19], ["N", 0.6667, 0.8333, 0.19], ["N", 0.5, 0.0, 0.19], ["N", 0.6667, 0.3333, 0.19], ["N", 0.8333, 0.6667, 0.19], ["N", 0.8333, 0.1667, 0.19], ["Ga", 0.0, 0.5, 0.234], ["Ga", 0.1667, 0.8333, 0.234], ["Ga", 0.0, 0.0, 0.234], ["Ga", 0.1667, 0.3333, 0.234], ["Ga", 0.3333, 0.6667, 0.234], ["Ga", 0.3333, 0.1667, 0.234], ["Ga", 0.5, 0.5, 0.234], ["Ga", 0.6667, 0.8333, 0.234], ["Ga", 0.5, 0.0, 0.234], ["Ga", 0.6667, 0.3333, 0.234], ["Ga", 0.8333, 0.6667, 0.234], ["Ga", 0.8333, 0.1667, 0.234], ["N", 0.1667, 0.6667, 0.2485], ["N", 0.3333, 1.0, 0.2485], ["N", 0.1667, 0.1667, 0.2485], ["N", 0.3333, 0.5, 0.2485], ["N", 0.5, 0.8333, 0.2485], ["N", 0.5, 0.3333, 0.2485], ["N", 0.6667, 0.6667, 0.2485], ["N", 0.8333, 1.0, 0.2485], ["N", 0.6667, 0.1667, 0.2485], ["N", 0.8333, 0.5, 0.2485], ["N", 0.0, 0.8333, 0.2485], ["N", 1.0, 0.3333, 0.2485], ["H", 0.3333, 1.0, 0.2714], ["H", 0.1667, 0.1667, 0.2714], ["H", 0.3333, 0.5, 0.2714], ["H", 0.5, 0.8333, 0.2714], ["H", 0.6667, 0.6667, 0.2714], ["H", 0.6667, 0.1667, 0.2714], ["H", 0.8333, 0.5, 0.2714], ["H", 0.0, 0.8333, 0.2714], ["H", 1.0, 0.3333, 0.2714], ["O", 0.5731, 0.309, 0.7364], ["O", 0.3066, 0.1392, 0.7753], ["O", 0.6235, 0.51, 0.8571], ["Ta", 0.0265, 0.5492, 0.7164], ["O", 0.8651, 0.5716, 0.7974], ["O", 0.8333, 0.3359, 0.7849], ["Hf", 0.8215, 0.6331, 0.836], ["O", 0.2155, 0.1665, 0.8373], ["O", 0.6865, 0.675, 0.8138], ["Ta", 0.6255, 0.484, 0.9348], ["O", 0.6528, 0.3323, 0.9597], ["Ta", 0.8492, 0.1767, 0.7109], ["O", 0.9631, 0.3515, 0.7259], ["O", 0.3343, 0.6978, 0.9586], ["Hf", 0.4338, 0.3479, 0.7631], ["O", 0.1051, 0.6514, 0.8413], ["O", 0.6252, 0.531, 0.7655], ["O", 0.4959, 0.5272, 0.6728], ["O", 0.9378, 0.0171, 0.8527], ["Hf", 0.537, 0.1752, 0.7021], ["O", 0.9238, 0.0664, 0.7241], ["O", 0.3265, 0.3252, 0.7211], ["O", 0.3962, 0.8326, 0.8411], ["O", 0.6404, 0.6447, 0.9138], ["O", 0.1395, 0.0354, 0.7269], ["O", 0.1472, 0.7016, 0.9031], ["Hf", 0.9867, 0.9852, 0.7625], ["O", 0.9778, 0.8071, 0.852], ["Hf", 0.6557, 0.7335, 0.7705], ["O", 0.435, 0.026, 0.7947], ["O", 0.5226, 0.3383, 0.9079], ["O", 0.3078, 0.7799, 0.7771], ["O", 0.2063, 0.9446, 0.8893], ["O", 0.0295, 0.0282, 0.672], ["O", 0.069, 0.8774, 0.7776], ["O", 0.5081, 0.1995, 0.8498], ["Hf", 0.3019, 0.5921, 0.7672], ["O", 0.982, 0.0034, 0.9581], ["Hf", 0.3602, 0.5198, 0.7002], ["Hf", 0.9716, 0.656, 0.9297], ["O", 0.2058, 0.5499, 0.7266], ["O", 0.7082, 0.8674, 0.6744], ["O", 0.013, 0.5327, 0.6754], ["O", 0.6898, 0.8329, 0.962], ["O", 0.4082, 0.3614, 0.8121], ["O", 0.8601, 0.1864, 0.6703], ["O", 0.8274, 0.4523, 0.8496], ["O", 0.2939, 0.1403, 0.9582], ["O", 0.5542, 0.7311, 0.8626], ["O", 0.9853, 0.2882, 0.8325], ["Hf", 0.2545, 0.93, 0.7622], ["O", 0.7936, 0.498, 0.9092], ["O", 0.8599, 0.5152, 0.735], ["O", 0.6699, 0.1245, 0.7219], ["Hf", 0.5835, 0.9201, 0.8726], ["O", 0.5949, 0.8903, 0.7687], ["Hf", 0.1947, 0.3332, 0.8141], ["Ta", 0.3871, 0.1654, 0.8184], ["O", 0.4108, 0.8782, 0.8949], ["O", 0.1272, 0.1273, 0.8983], ["O", 0.1455, 0.7458, 0.727], ["O", 0.243, 0.9637, 0.8355], ["O", 0.3735, 0.9962, 0.7248], ["O", 0.7263, 0.9336, 0.9021], ["O", 0.9847, 0.5308, 0.9585], ["Ta", 0.7741, 0.8235, 0.9267], ["O", 0.8578, 0.7121, 0.6733], ["O", 0.4704, 0.6272, 0.7382], ["O", 0.6677, 0.1731, 0.8949], ["O", 0.3422, 0.1639, 0.6746], ["O", 0.1465, 0.4922, 0.7974], ["Ta", 0.1042, 0.0012, 0.8633], ["O", 0.1572, 0.3039, 0.9571], ["O", 0.4828, 0.0022, 0.9567], ["O", 0.8152, 0.8063, 0.7391], ["Hf", 0.6593, 0.3427, 0.8767], ["O", 0.8024, 0.6442, 0.9584], ["Ta", 0.2298, 0.8081, 0.8631], ["Hf", 0.3077, 0.8259, 0.9354], ["O", 0.5705, 0.2985, 0.7931], ["O", 0.4653, 0.6728, 0.801], ["Hf", 0.655, 0.1698, 0.9395], ["Hf", 0.8575, 0.8613, 0.6949], ["Ta", 0.1457, 0.1459, 0.9401], ["O", 0.2829, 0.4011, 0.7725], ["O", 0.6547, 0.3073, 0.6722], ["Hf", 0.8727, 0.0792, 0.8202], ["O", 0.3136, 0.4765, 0.8465], ["O", 0.1896, 0.3298, 0.6759], ["O", 0.481, 0.9972, 0.6728], ["O", 0.1456, 0.8209, 0.9574], ["Hf", 0.3103, 0.8366, 0.694], ["Ta", 0.7322, 0.4187, 0.769], ["Ta", 0.5056, 0.5769, 0.8388], ["O", 0.1804, 0.8496, 0.6695], ["Hf", 0.9701, 0.4567, 0.8182], ["O", 0.0412, 0.1534, 0.7905], ["Ta", 0.1981, 0.1674, 0.6957], ["Ta", 0.4867, 0.8887, 0.8005], ["O", 0.8053, 0.1643, 0.9587], ["O", 0.4951, 0.4736, 0.962], ["O", 0.3381, 0.6757, 0.6754], ["O", 0.6585, 0.9997, 0.8295], ["O", 0.9329, 0.8167, 0.9136], ["O", 0.8202, 0.9171, 0.7905]]}, "structure_after_r2scan": {"lattice_angstrom": [[9.567, 5.524, 0.0], [-9.567, 5.524, 0.0], [0.0, 0.0, 44.387]], "sites_fractional": [["Ga", 0.0062, 0.5069, 0.6332], ["Ga", 0.1715, 0.8378, 0.6294], ["Ga", 0.008, 0.0052, 0.6298], ["Ga", 0.1726, 0.3363, 0.6331], ["Ga", 0.3397, 0.6693, 0.6323], ["Ga", 0.3429, 0.1696, 0.6307], ["Ga", 0.5075, 0.506, 0.6325], ["Ga", 0.6747, 0.8378, 0.6337], ["Ga", 0.5059, 0.0029, 0.6316], ["Ga", 0.6722, 0.335, 0.6326], ["Ga", 0.8397, 0.6719, 0.6332], ["Ga", 0.8393, 0.1704, 0.6297], ["N", 0.1727, 0.6689, 0.6174], ["N", 0.341, 0.0049, 0.6164], ["N", 0.176, 0.1727, 0.6176], ["N", 0.337, 0.5022, 0.618], ["N", 0.507, 0.8357, 0.6184], ["N", 0.5064, 0.3384, 0.618], ["N", 0.6731, 0.6715, 0.6179], ["N", 0.84, 0.0037, 0.617], ["N", 0.6716, 0.1682, 0.617], ["N", 0.8386, 0.5038, 0.6188], ["N", 0.0049, 0.8374, 0.6165], ["N", 0.0085, 0.3409, 0.6184], ["Ga", 0.1674, 0.6662, 0.5737], ["Ga", 0.3346, 0.0009, 0.573], ["Ga", 0.1681, 0.168, 0.5735], ["Ga", 0.3337, 0.5003, 0.5741], ["Ga", 0.5012, 0.8335, 0.5741], ["Ga", 0.5011, 0.3346, 0.5739], ["Ga", 0.6677, 0.6677, 0.5742], ["Ga", 0.8334, 0.9997, 0.5734], ["Ga", 0.6667, 0.1667, 0.5734], ["Ga", 0.8341, 0.5008, 0.5744], ["Ga", 0.9999, 0.8332, 0.5732], ["Ga", 0.002, 0.3353, 0.574], ["N", 0.0, 0.5, 0.5592], ["N", 0.1667, 0.8333, 0.5592], ["N", 0.0, 0.0, 0.5592], ["N", 0.1667, 0.3333, 0.5592], ["N", 0.3333, 0.6667, 0.5592], ["N", 0.3333, 0.1667, 0.5592], ["N", 0.5, 0.5, 0.5592], ["N", 0.6667, 0.8333, 0.5592], ["N", 0.5, 0.0, 0.5592], ["N", 0.6667, 0.3333, 0.5592], ["N", 0.8333, 0.6667, 0.5592], ["N", 0.8333, 0.1667, 0.5592], ["Ga", 0.0, 0.5, 0.5151], ["Ga", 0.1667, 0.8333, 0.5151], ["Ga", 0.0, 0.0, 0.5151], ["Ga", 0.1667, 0.3333, 0.5151], ["Ga", 0.3333, 0.6667, 0.5151], ["Ga", 0.3333, 0.1667, 0.5151], ["Ga", 0.5, 0.5, 0.5151], ["Ga", 0.6667, 0.8333, 0.5151], ["Ga", 0.5, 0.0, 0.5151], ["Ga", 0.6667, 0.3333, 0.5151], ["Ga", 0.8333, 0.6667, 0.5151], ["Ga", 0.8333, 0.1667, 0.5151], ["N", 0.1667, 0.6667, 0.5007], ["N", 0.3333, 1.0, 0.5007], ["N", 0.1667, 0.1667, 0.5007], ["N", 0.3333, 0.5, 0.5007], ["N", 0.5, 0.8333, 0.5007], ["N", 0.5, 0.3333, 0.5007], ["N", 0.6667, 0.6667, 0.5007], ["N", 0.8333, 1.0, 0.5007], ["N", 0.6667, 0.1667, 0.5007], ["N", 0.8333, 0.5, 0.5007], ["N", 0.0, 0.8333, 0.5007], ["N", 1.0, 0.3333, 0.5007], ["Ga", 0.1667, 0.6667, 0.4566], ["Ga", 0.3333, 1.0, 0.4566], ["Ga", 0.1667, 0.1667, 0.4566], ["Ga", 0.3333, 0.5, 0.4566], ["Ga", 0.5, 0.8333, 0.4566], ["Ga", 0.5, 0.3333, 0.4566], ["Ga", 0.6667, 0.6667, 0.4566], ["Ga", 0.8333, 1.0, 0.4566], ["Ga", 0.6667, 0.1667, 0.4566], ["Ga", 0.8333, 0.5, 0.4566], ["Ga", 0.0, 0.8333, 0.4566], ["Ga", 1.0, 0.3333, 0.4566], ["N", 0.0, 0.5, 0.4422], ["N", 0.1667, 0.8333, 0.4422], ["N", 0.0, 0.0, 0.4422], ["N", 0.1667, 0.3333, 0.4422], ["N", 0.3333, 0.6667, 0.4422], ["N", 0.3333, 0.1667, 0.4422], ["N", 0.5, 0.5, 0.4422], ["N", 0.6667, 0.8333, 0.4422], ["N", 0.5, 0.0, 0.4422], ["N", 0.6667, 0.3333, 0.4422], ["N", 0.8333, 0.6667, 0.4422], ["N", 0.8333, 0.1667, 0.4422], ["Ga", 0.0, 0.5, 0.3981], ["Ga", 0.1667, 0.8333, 0.3981], ["Ga", 0.0, 0.0, 0.3981], ["Ga", 0.1667, 0.3333, 0.3981], ["Ga", 0.3333, 0.6667, 0.3981], ["Ga", 0.3333, 0.1667, 0.3981], ["Ga", 0.5, 0.5, 0.3981], ["Ga", 0.6667, 0.8333, 0.3981], ["Ga", 0.5, 0.0, 0.3981], ["Ga", 0.6667, 0.3333, 0.3981], ["Ga", 0.8333, 0.6667, 0.3981], ["Ga", 0.8333, 0.1667, 0.3981], ["N", 0.1667, 0.6667, 0.3836], ["N", 0.3333, 1.0, 0.3836], ["N", 0.1667, 0.1667, 0.3836], ["N", 0.3333, 0.5, 0.3836], ["N", 0.5, 0.8333, 0.3836], ["N", 0.5, 0.3333, 0.3836], ["N", 0.6667, 0.6667, 0.3836], ["N", 0.8333, 1.0, 0.3836], ["N", 0.6667, 0.1667, 0.3836], ["N", 0.8333, 0.5, 0.3836], ["N", 0.0, 0.8333, 0.3836], ["N", 1.0, 0.3333, 0.3836], ["H", 0.3333, 1.0, 0.3607], ["H", 0.1667, 0.1667, 0.3607], ["H", 0.3333, 0.5, 0.3607], ["H", 0.5, 0.8333, 0.3607], ["H", 0.6667, 0.6667, 0.3607], ["H", 0.6667, 0.1667, 0.3607], ["H", 0.8333, 0.5, 0.3607], ["H", 0.0, 0.8333, 0.3607], ["H", 1.0, 0.3333, 0.3607], ["Ga", 0.9947, 0.4995, 0.9984], ["Ga", 0.1567, 0.8265, 0.9995], ["Ga", 0.9899, 0.9948, 0.001], ["Ga", 0.1607, 0.3298, 0.9987], ["Ga", 0.3281, 0.6652, 0.9993], ["Ga", 0.3268, 0.1613, 0.0001], ["Ga", 0.4927, 0.4947, 0.002], ["Ga", 0.6634, 0.8297, 0.0019], ["Ga", 0.4927, 0.9949, 0.0004], ["Ga", 0.6616, 0.3321, 0.0026], ["Ga", 0.8228, 0.6588, 0.0003], ["Ga", 0.8278, 0.1639, 0.9994], ["N", 0.1619, 0.664, 0.0146], ["N", 0.3256, 0.9939, 0.0139], ["N", 0.1601, 0.1627, 0.0144], ["N", 0.3258, 0.4971, 0.0136], ["N", 0.4965, 0.8314, 0.0144], ["N", 0.4916, 0.3261, 0.0155], ["N", 0.6598, 0.6611, 0.0157], ["N", 0.8286, 0.9999, 0.0153], ["N", 0.6595, 0.1623, 0.0145], ["N", 0.8286, 0.4971, 0.0153], ["N", 0.9911, 0.828, 0.0138], ["N", 0.9954, 0.3319, 0.013], ["Ga", 0.1659, 0.6662, 0.0581], ["Ga", 0.3322, 0.9991, 0.0582], ["Ga", 0.1661, 0.1667, 0.0583], ["Ga", 0.3317, 0.4998, 0.0581], ["Ga", 0.4994, 0.8331, 0.0584], ["Ga", 0.4988, 0.3321, 0.059], ["Ga", 0.6664, 0.6659, 0.059], ["Ga", 0.8331, 0.0007, 0.0588], ["Ga", 0.6658, 0.1658, 0.0585], ["Ga", 0.8337, 0.5002, 0.0587], ["Ga", 0.999, 0.8325, 0.0582], ["Ga", 0.9996, 0.3337, 0.0575], ["N", 0.0, 0.5, 0.0729], ["N", 0.1667, 0.8333, 0.0729], ["N", 0.0, 0.0, 0.0729], ["N", 0.1667, 0.3333, 0.0729], ["N", 0.3333, 0.6667, 0.0729], ["N", 0.3333, 0.1667, 0.0729], ["N", 0.5, 0.5, 0.0729], ["N", 0.6667, 0.8333, 0.0729], ["N", 0.5, 0.0, 0.0729], ["N", 0.6667, 0.3333, 0.0729], ["N", 0.8333, 0.6667, 0.0729], ["N", 0.8333, 0.1667, 0.0729], ["Ga", 0.0, 0.5, 0.117], ["Ga", 0.1667, 0.8333, 0.117], ["Ga", 0.0, 0.0, 0.117], ["Ga", 0.1667, 0.3333, 0.117], ["Ga", 0.3333, 0.6667, 0.117], ["Ga", 0.3333, 0.1667, 0.117], ["Ga", 0.5, 0.5, 0.117], ["Ga", 0.6667, 0.8333, 0.117], ["Ga", 0.5, 0.0, 0.117], ["Ga", 0.6667, 0.3333, 0.117], ["Ga", 0.8333, 0.6667, 0.117], ["Ga", 0.8333, 0.1667, 0.117], ["N", 0.1667, 0.6667, 0.1314], ["N", 0.3333, 1.0, 0.1314], ["N", 0.1667, 0.1667, 0.1314], ["N", 0.3333, 0.5, 0.1314], ["N", 0.5, 0.8333, 0.1314], ["N", 0.5, 0.3333, 0.1314], ["N", 0.6667, 0.6667, 0.1314], ["N", 0.8333, 1.0, 0.1314], ["N", 0.6667, 0.1667, 0.1314], ["N", 0.8333, 0.5, 0.1314], ["N", 0.0, 0.8333, 0.1314], ["N", 1.0, 0.3333, 0.1314], ["Ga", 0.1667, 0.6667, 0.1755], ["Ga", 0.3333, 1.0, 0.1755], ["Ga", 0.1667, 0.1667, 0.1755], ["Ga", 0.3333, 0.5, 0.1755], ["Ga", 0.5, 0.8333, 0.1755], ["Ga", 0.5, 0.3333, 0.1755], ["Ga", 0.6667, 0.6667, 0.1755], ["Ga", 0.8333, 1.0, 0.1755], ["Ga", 0.6667, 0.1667, 0.1755], ["Ga", 0.8333, 0.5, 0.1755], ["Ga", 0.0, 0.8333, 0.1755], ["Ga", 1.0, 0.3333, 0.1755], ["N", 0.0, 0.5, 0.19], ["N", 0.1667, 0.8333, 0.19], ["N", 0.0, 0.0, 0.19], ["N", 0.1667, 0.3333, 0.19], ["N", 0.3333, 0.6667, 0.19], ["N", 0.3333, 0.1667, 0.19], ["N", 0.5, 0.5, 0.19], ["N", 0.6667, 0.8333, 0.19], ["N", 0.5, 0.0, 0.19], ["N", 0.6667, 0.3333, 0.19], ["N", 0.8333, 0.6667, 0.19], ["N", 0.8333, 0.1667, 0.19], ["Ga", 0.0, 0.5, 0.234], ["Ga", 0.1667, 0.8333, 0.234], ["Ga", 0.0, 0.0, 0.234], ["Ga", 0.1667, 0.3333, 0.234], ["Ga", 0.3333, 0.6667, 0.234], ["Ga", 0.3333, 0.1667, 0.234], ["Ga", 0.5, 0.5, 0.234], ["Ga", 0.6667, 0.8333, 0.234], ["Ga", 0.5, 0.0, 0.234], ["Ga", 0.6667, 0.3333, 0.234], ["Ga", 0.8333, 0.6667, 0.234], ["Ga", 0.8333, 0.1667, 0.234], ["N", 0.1667, 0.6667, 0.2485], ["N", 0.3333, 1.0, 0.2485], ["N", 0.1667, 0.1667, 0.2485], ["N", 0.3333, 0.5, 0.2485], ["N", 0.5, 0.8333, 0.2485], ["N", 0.5, 0.3333, 0.2485], ["N", 0.6667, 0.6667, 0.2485], ["N", 0.8333, 1.0, 0.2485], ["N", 0.6667, 0.1667, 0.2485], ["N", 0.8333, 0.5, 0.2485], ["N", 0.0, 0.8333, 0.2485], ["N", 1.0, 0.3333, 0.2485], ["H", 0.3333, 1.0, 0.2714], ["H", 0.1667, 0.1667, 0.2714], ["H", 0.3333, 0.5, 0.2714], ["H", 0.5, 0.8333, 0.2714], ["H", 0.6667, 0.6667, 0.2714], ["H", 0.6667, 0.1667, 0.2714], ["H", 0.8333, 0.5, 0.2714], ["H", 0.0, 0.8333, 0.2714], ["H", 1.0, 0.3333, 0.2714], ["O", 0.578, 0.3056, 0.7365], ["O", 0.3121, 0.1337, 0.7746], ["O", 0.6278, 0.5033, 0.8573], ["Ta", 0.0327, 0.5479, 0.7163], ["O", 0.8705, 0.5638, 0.7978], ["O", 0.8397, 0.3291, 0.7849], ["Hf", 0.8266, 0.6255, 0.8363], ["O", 0.2181, 0.1593, 0.8377], ["O", 0.694, 0.6711, 0.8145], ["Ta", 0.6278, 0.4764, 0.9347], ["O", 0.6557, 0.3295, 0.9604], ["Ta", 0.8593, 0.1777, 0.7111], ["O", 0.979, 0.3525, 0.7256], ["O", 0.3348, 0.6954, 0.9587], ["Hf", 0.4401, 0.3443, 0.7631], ["O", 0.1097, 0.6455, 0.8417], ["O", 0.6328, 0.5266, 0.7662], ["O", 0.4994, 0.523, 0.6729], ["O", 0.9407, 0.0109, 0.853], ["Hf", 0.544, 0.1706, 0.7028], ["O", 0.9301, 0.0642, 0.7244], ["O", 0.3297, 0.3207, 0.7212], ["O", 0.4024, 0.832, 0.8414], ["O", 0.641, 0.6361, 0.9134], ["O", 0.1434, 0.03, 0.7266], ["O", 0.1479, 0.6947, 0.9034], ["Hf", 0.9922, 0.9817, 0.7627], ["O", 0.9817, 0.7993, 0.8527], ["Hf", 0.6625, 0.7285, 0.7708], ["O", 0.4402, 0.0223, 0.7947], ["O", 0.5276, 0.3233, 0.9089], ["O", 0.3135, 0.7758, 0.7776], ["O", 0.2101, 0.9384, 0.8897], ["O", 0.0322, 0.0247, 0.6719], ["O", 0.0735, 0.8728, 0.7775], ["O", 0.5113, 0.1931, 0.8491], ["Hf", 0.3092, 0.5893, 0.7678], ["O", 0.9831, 0.9988, 0.9584], ["Hf", 0.3654, 0.5162, 0.7006], ["Hf", 0.9725, 0.6482, 0.9295], ["O", 0.2171, 0.5562, 0.7269], ["O", 0.7123, 0.8627, 0.6745], ["O", 0.0188, 0.5306, 0.6753], ["O", 0.6912, 0.8258, 0.962], ["O", 0.4101, 0.3501, 0.8116], ["O", 0.863, 0.184, 0.6704], ["O", 0.8318, 0.4432, 0.8499], ["O", 0.2932, 0.1379, 0.9585], ["O", 0.5604, 0.7327, 0.863], ["O", 0.9917, 0.283, 0.8328], ["Hf", 0.2584, 0.923, 0.762], ["O", 0.7956, 0.4896, 0.9091], ["O", 0.866, 0.5089, 0.7351], ["O", 0.6822, 0.1294, 0.723], ["Hf", 0.5889, 0.9253, 0.8733], ["O", 0.5983, 0.8835, 0.7688], ["Hf", 0.2003, 0.329, 0.8142], ["Ta", 0.3874, 0.1579, 0.818], ["O", 0.4121, 0.8708, 0.8952], ["O", 0.1287, 0.121, 0.8985], ["O", 0.1507, 0.7447, 0.7273], ["O", 0.2446, 0.9566, 0.8357], ["O", 0.3811, 0.9921, 0.7251], ["O", 0.728, 0.9276, 0.9024], ["O", 0.9866, 0.5249, 0.9585], ["Ta", 0.7736, 0.8156, 0.9266], ["O", 0.8621, 0.7088, 0.6733], ["O", 0.4766, 0.6204, 0.7388], ["O", 0.6649, 0.1579, 0.8938], ["O", 0.3432, 0.1589, 0.6745], ["O", 0.1533, 0.489, 0.7978], ["Ta", 0.1073, 0.9952, 0.8638], ["O", 0.1541, 0.2999, 0.957], ["O", 0.4808, 0.0009, 0.9567], ["O", 0.8201, 0.8031, 0.7393], ["Hf", 0.6603, 0.3342, 0.8758], ["O", 0.802, 0.6358, 0.9585], ["Ta", 0.2341, 0.8029, 0.8632], ["Hf", 0.307, 0.8215, 0.9352], ["O", 0.5763, 0.2925, 0.7929], ["O", 0.4727, 0.6702, 0.8017], ["Hf", 0.6504, 0.1666, 0.9388], ["Hf", 0.8616, 0.8575, 0.695], ["Ta", 0.145, 0.1424, 0.9402], ["O", 0.2888, 0.3979, 0.7728], ["O", 0.6557, 0.3031, 0.6724], ["Hf", 0.8781, 0.0743, 0.8204], ["O", 0.3223, 0.4718, 0.8465], ["O", 0.1936, 0.3274, 0.6758], ["O", 0.4873, 0.9931, 0.6732], ["O", 0.1455, 0.8165, 0.9574], ["Hf", 0.3177, 0.8318, 0.6945], ["Ta", 0.7372, 0.412, 0.7694], ["Ta", 0.5139, 0.5796, 0.8397], ["O", 0.1887, 0.8448, 0.6698], ["Hf", 0.9753, 0.4494, 0.8184], ["O", 0.0471, 0.1487, 0.7908], ["Ta", 0.2013, 0.1641, 0.6959], ["Ta", 0.4937, 0.8871, 0.8007], ["O", 0.796, 0.1566, 0.9587], ["O", 0.497, 0.4675, 0.9617], ["O", 0.3442, 0.6722, 0.6751], ["O", 0.6647, 0.9974, 0.8297], ["O", 0.9332, 0.8098, 0.9139], ["O", 0.8254, 0.9132, 0.7907]]}, "definitions": "The barrier for holes is the channel's valence edge less the insulator's, and that for electrons is the insulator's conduction edge less the channel's. By our own rule, the glass's valence edge passes over one filled level for every 20 anions, which in oxides usually puts it 0.2 to 0.7 eV under the highest, and with nitrogen can put it further. Its conduction edge passes over up to as many empty levels that are spread over fewer than ten atoms.", "run_times": ["r²SCAN and HSE06 on the channel's crystal (4 atoms): 11 s on 16 vCPUs (Intel Xeon).", "melt, quench and vibrations of the glass with PET-MAD, 6 runs (96 atoms): 2,324 to 2,488 s each on 4 vCPUs (AMD EPYC).", "r²SCAN relaxation of the glass in the DFT code, 6 runs (96 atoms): 133 to 468 s each on 16 vCPUs (AMD EPYC, Intel Xeon).", "levels of the glass in the DFT code, once with HSE06 and twice with dielectric-dependent PBE0, 6 runs (96 atoms): 323 to 641 s each on 16 vCPUs (AMD EPYC, Intel Xeon).", "melt and quench of the insulator on the channel with PET-MAD, 10 runs (273 atoms): 571 to 1,569 s each on 16 vCPUs (AMD EPYC, Intel Xeon).", "r²SCAN relaxation of the stack in the DFT code, 10 runs (363 atoms): 396 to 597 s each on 16 vCPUs (AMD EPYC, Intel Xeon)."]}